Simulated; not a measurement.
{"material": "amorphous SiO₂/largely crystalline HfO₂ with an oxide layer of 75% Pm and 25% Sn", "family": "dipole layers between amorphous silica and largely crystalline hafnia", "design": {"dopant": "Sn", "codopant": "Pm", "share": 75}, "added_cations_1e14_per_cm2": {"Pm": 5.44, "Sn": 1.81}, "method": "Learned potentials made this structure. NEP89 quenched the two films, and PET-MAD relaxed them, and then, with every mass set to 25 u, melted the middle of the stack at 5000 K, held it at 3200 K for 4.5 ps, cooled it to 1400 K in 9 ps and then to 100 K, and relaxed it. r²SCAN in our DFT code at 500 eV (PAW, Γ point, dipole correction) then relaxed it for up to 12 steps, towards 0.12 eV/Å. Atoms tagged 0 stayed where the potentials put them, and those tagged 2 moved as one body. The undoped stacks' and crystalline oxides' values were calculated beforehand in our DFT code, with the same PAW files. A threshold shift is the vacuum step of a blank, which is the same stack with a layer of HfO₂, less this stack's. The learned potential is poor for open 4f shells, so it melted La in place of Pm, and only the DFT relaxation tells the two apart. There Pm is trivalent, with its 4f electrons held in the core, so their levels are left out of the gap.", "check_against_measurements": "This method missed its check: for six elements, differences between mean shifts were 0.32 V off, where 0.25 was allowed and predicting no change gives 0.44. That supports a large change's direction, and not its size. The other quantities are unchecked. No measured shift was compared for Pm. No measured shift was compared for Sn.", "limits": "There is no silicon channel, gate metal or fixed charge, and the layer was put at the interface by hand. The potentials have no explicit long-range electrostatics. PET-MAD's energies favour large dipoles more than r²SCAN's do, so it probably exaggerates differences between layers. The slab's free faces can set its gap. The melt's height is fixed by an assumed volume for each oxide, which the added thickness mostly repeats.", "note": "This is one small glass. Its step scatters from glass to glass by 0.6 to 1.2 V, depending on the layer, so only the mean of many is a prediction. A state's shares are as our DFT code divides it among the atoms, and another division would give other shares.", "caution": "Some of these results are doubtful; see the notes after them.", "zero_of_the_shifts": "The blank only adds HfO₂ to HfO₂, which should shift nothing, yet its vacuum step lies 0.26 ± 0.05 V from that of the stack with no layer, for an unknown cause. So the zero of these shifts is unsure by about that much, and those from the blank were mostly more negative than the measured ones.", "threshold_shift_of_all_cells_V": {"mean": -0.425, "standard_error": 0.08, "cells": 123, "mean_from_the_stack_with_no_layer": -0.168}, "r2SCAN": {"vacuum_step_hafnia_less_silica_eV": -1.248, "slab_gap_eV": 3.378, "highest_filled_state_shares": {"O": 0.95, "Si": 0.0, "Hf": 0.04, "Pm": 0.01, "Sn": 0.0}, "lowest_empty_state_shares": {"O": 0.58, "Si": 0.01, "Hf": 0.09, "Pm": 0.02, "Sn": 0.29}, "threshold_shift_V": -0.336, "largest_force_left_eV_per_angstrom": 0.105, "dopants": {"Pm": {"effective_coordination_number": 5.37, "oxygen_bond_angstrom": 2.37, "share_of_its_oxygens_on_Si": 0.43, "share_of_its_oxygens_on_Hf": 0.73}, "Sn": {"effective_coordination_number": 4.81, "oxygen_bond_angstrom": 2.039, "share_of_its_oxygens_on_Si": 0.4, "share_of_its_oxygens_on_Hf": 0.7}}, "Si_O_Si_bridges": 39, "oxygens_on_one_Si": 19, "O_O_bonds": 0}, "structure_from_the_learned_potentials": {"cell_angstrom": [10.5, 10.5, 29.0], "elements": "O O Si O O O O Si O O O Si O O O Si O Si Si O O O O O O O Si O Si Si O O O Si O O Si O Si O Si O O O O Si O O Si O Si O O O O Si O O Si O O Si Si O O Si Si O Si Si O O O Hf O Hf O Hf Hf Hf Hf Hf O O O O O Hf O O O O O O O Hf O Hf O Hf O Hf O O Hf O Hf O Hf O O O Hf O O O O Hf O O O O O Hf O Hf Hf O O O Hf O Hf O O O O Hf O Hf O O O O O Pm O Pm Sn Pm O O Pm O O O O O Sn O Pm O O O Pm", "tags": "011101100111100111110100110110010101000001100110000011000111101100001101111222121222221211121211222122211122121111222122121211211211111122222121111111111111111111111", "positions_angstrom": [[8.967, 6.445, 8.068], [8.363, 10.322, 10.332], [2.002, 5.081, 13.504], [5.068, 6.878, 9.522], [9.405, 0.626, 7.954], [8.538, 6.153, 12.444], [9.295, 4.898, 10.203], [9.169, 3.607, 6.199], [5.308, 5.463, 5.24], [7.819, 10.011, 17.865], [9.791, 9.576, 12.575], [8.205, 5.021, 11.388], [5.612, 7.302, 12.039], [7.286, 8.563, 7.832], [1.901, 3.538, 7.481], [2.451, 2.748, 11.352], [0.414, 0.176, 10.122], [2.034, 4.352, 8.858], [9.612, 10.258, 9.298], [2.764, 9.776, 9.697], [4.008, 9.13, 7.321], [3.602, 4.768, 9.072], [6.119, 5.39, 7.673], [0.86, 5.498, 8.741], [4.79, 0.128, 11.5], [2.174, 4.973, 17.918], [3.455, 10.267, 8.316], [8.907, 10.325, 15.369], [1.788, 10.303, 10.874], [6.698, 5.622, 6.121], [3.082, 10.198, 5.159], [1.872, 9.173, 12.023], [2.336, 0.606, 7.492], [8.418, 10.13, 11.949], [7.866, 4.524, 5.774], [1.958, 1.226, 11.743], [9.377, 0.523, 6.327], [7.292, 7.122, 5.765], [1.704, 3.716, 5.878], [3.676, 7.601, 5.025], [1.979, 0.696, 5.898], [3.974, 2.555, 10.871], [6.704, 5.254, 10.767], [3.804, 6.419, 7.205], [4.608, 0.813, 8.839], [7.178, 2.295, 12.081], [2.117, 3.683, 12.668], [8.884, 2.026, 5.875], [8.414, 7.812, 8.742], [9.402, 3.874, 7.784], [4.685, 5.792, 8.396], [0.396, 0.261, 5.75], [1.64, 3.394, 10.113], [0.845, 6.23, 13.327], [2.661, 4.949, 5.316], [9.754, 5.168, 8.689], [0.123, 4.007, 5.517], [2.098, 4.852, 15.118], [1.275, 9.231, 16.57], [8.093, 3.595, 12.128], [7.592, 7.581, 10.134], [7.172, 8.71, 6.198], [8.042, 0.509, 16.545], [6.459, 1.96, 10.654], [8.358, 9.813, 5.829], [4.127, 9.036, 5.704], [3.829, 6.07, 5.622], [2.122, 2.226, 5.322], [6.236, 6.807, 10.642], [4.959, 1.303, 10.417], [5.762, 9.239, 5.532], [9.749, 8.694, 8.903], [0.793, 8.696, 14.907], [5.837, 10.093, 19.428], [6.066, 2.283, 13.278], [3.897, 9.315, 22.44], [0.395, 5.434, 23.92], [2.144, 1.479, 23.543], [9.009, 3.656, 16.238], [7.392, 4.071, 22.45], [4.847, 3.065, 19.009], [2.145, 6.731, 23.548], [9.135, 5.482, 21.968], [7.397, 7.879, 23.975], [9.132, 0.231, 21.957], [0.394, 7.877, 23.971], [8.718, 7.057, 18.209], [0.394, 4.068, 22.445], [2.214, 7.848, 16.706], [7.463, 6.664, 20.316], [2.207, 9.759, 18.084], [5.647, 8.201, 22.159], [3.791, 4.15, 20.326], [2.144, 5.48, 21.965], [3.481, 6.861, 19.674], [3.558, 4.971, 16.475], [7.392, 2.626, 23.972], [7.394, 9.317, 22.44], [9.141, 2.955, 22.156], [1.939, 5.42, 19.875], [9.144, 8.201, 22.156], [0.393, 9.316, 22.442], [7.389, 0.184, 23.914], [0.311, 4.259, 20.396], [9.058, 5.512, 19.833], [0.283, 9.442, 20.215], [9.14, 1.48, 23.542], [5.643, 2.954, 22.159], [3.731, 8.185, 18.145], [5.646, 5.483, 21.966], [4.923, 4.796, 14.818], [3.959, 9.625, 20.173], [1.858, 0.263, 19.844], [6.146, 1.596, 19.289], [3.896, 0.181, 23.913], [2.146, 2.952, 22.153], [0.395, 2.624, 23.966], [9.146, 8.822, 19.028], [5.642, 0.232, 21.955], [3.895, 7.876, 23.97], [7.726, 3.983, 20.324], [2.145, 8.202, 22.156], [4.409, 3.156, 16.962], [5.646, 6.73, 23.553], [9.042, 5.72, 15.687], [2.024, 7.932, 13.498], [5.642, 1.477, 23.543], [0.4, 6.648, 19.452], [10.096, 2.826, 14.866], [0.386, 0.184, 23.913], [5.577, 6.311, 20.036], [7.563, 9.495, 20.288], [5.664, 2.725, 15.193], [3.891, 8.305, 14.138], [10.378, 8.925, 17.367], [0.562, 1.585, 19.497], [7.391, 5.434, 23.93], [9.143, 6.732, 23.552], [3.891, 2.624, 23.972], [3.895, 4.068, 22.447], [2.142, 0.229, 21.96], [4.115, 1.312, 15.109], [3.894, 5.434, 23.922], [5.662, 4.938, 18.586], [5.708, 7.97, 18.815], [5.354, 10.119, 13.579], [6.593, 7.337, 14.813], [6.887, 6.268, 16.853], [3.421, 0.832, 16.915], [8.913, 2.075, 19.693], [6.655, 1.056, 15.849], [8.281, 1.165, 12.522], [0.279, 6.375, 17.016], [1.709, 0.239, 15.954], [7.066, 3.834, 16.086], [3.219, 6.097, 13.032], [4.44, 6.692, 16.814], [7.287, 9.263, 12.681], [5.051, 6.597, 13.802], [4.772, 9.948, 17.53], [0.077, 0.831, 14.103], [9.407, 4.407, 18.083], [8.763, 1.821, 17.234], [3.297, 1.654, 18.753], [8.855, 7.705, 13.906]]}, "structure_after_r2SCAN": {"cell_angstrom": [10.5, 10.5, 29.0], "elements": "O O Si O O O O Si O O O Si O O O Si O Si Si O O O O O O O Si O Si Si O O O Si O O Si O Si O Si O O O O Si O O Si O Si O O O O Si O O Si O O Si Si O O Si Si O Si Si O O O Hf O Hf O Hf Hf Hf Hf Hf O O O O O Hf O O O O O O O Hf O Hf O Hf O Hf O O Hf O Hf O Hf O O O Hf O O O O Hf O O O O O Hf O Hf Hf O O O Hf O Hf O O O O Hf O Hf O O O O O Pm O Pm Sn Pm O O Pm O O O O O Sn O Pm O O O Pm", "tags": "011101100111100111110100110110010101000001100110000011000111101100001101111222121222221211121211222122211122121111222122121211211211111122222121111111111111111111111", "positions_angstrom": [[8.967, 6.445, 8.068], [8.384, 10.191, 10.288], [2.059, 5.007, 13.37], [5.072, 6.874, 9.528], [9.405, 0.626, 7.954], [8.525, 6.108, 12.413], [9.289, 4.853, 10.191], [9.169, 3.607, 6.199], [5.308, 5.463, 5.24], [8.13, 9.894, 17.72], [9.881, 9.374, 12.474], [8.193, 4.972, 11.37], [5.661, 7.279, 12.052], [7.286, 8.563, 7.832], [1.901, 3.538, 7.481], [2.52, 2.691, 11.281], [0.434, 0.138, 10.1], [2.036, 4.352, 8.851], [9.64, 10.22, 9.264], [2.766, 9.708, 9.661], [4.008, 9.13, 7.321], [3.598, 4.777, 9.072], [6.119, 5.39, 7.673], [0.86, 5.498, 8.741], [4.805, 0.046, 11.404], [2.296, 4.692, 17.631], [3.455, 10.267, 8.316], [9.087, 10.114, 15.192], [1.818, 10.267, 10.836], [6.698, 5.622, 6.121], [3.082, 10.198, 5.159], [1.956, 9.185, 12.023], [2.336, 0.606, 7.492], [8.525, 10.02, 11.902], [7.866, 4.524, 5.774], [1.998, 1.186, 11.684], [9.377, 0.523, 6.327], [7.292, 7.122, 5.765], [1.704, 3.716, 5.878], [3.676, 7.601, 5.025], [1.979, 0.696, 5.898], [4.057, 2.516, 10.848], [6.698, 5.222, 10.74], [3.804, 6.419, 7.205], [4.608, 0.813, 8.839], [7.332, 2.139, 11.977], [2.225, 3.611, 12.587], [8.884, 2.026, 5.875], [8.414, 7.812, 8.742], [9.402, 3.874, 7.784], [4.685, 5.792, 8.396], [0.396, 0.261, 5.75], [1.68, 3.341, 10.068], [0.94, 6.155, 13.071], [2.661, 4.949, 5.316], [9.754, 5.168, 8.689], [0.123, 4.007, 5.517], [2.082, 4.771, 14.982], [1.453, 8.932, 16.346], [8.064, 3.546, 12.112], [7.606, 7.557, 10.129], [7.172, 8.71, 6.198], [8.243, 0.345, 16.352], [6.558, 1.85, 10.57], [8.358, 9.813, 5.829], [4.127, 9.036, 5.704], [3.829, 6.07, 5.622], [2.122, 2.226, 5.322], [6.252, 6.783, 10.638], [5.026, 1.261, 10.386], [5.762, 9.239, 5.532], [9.779, 8.667, 8.835], [0.853, 8.453, 14.745], [6.042, 9.774, 19.168], [6.226, 1.935, 13.156], [4.11, 8.868, 22.132], [0.608, 4.987, 23.612], [2.357, 1.032, 23.236], [9.238, 3.506, 15.885], [7.605, 3.624, 22.142], [5.119, 2.76, 18.731], [2.358, 6.284, 23.24], [9.348, 5.034, 21.66], [7.61, 7.432, 23.667], [9.346, -0.217, 21.649], [0.608, 7.43, 23.663], [8.897, 6.79, 17.986], [0.607, 3.621, 22.138], [2.373, 7.522, 16.443], [7.676, 6.286, 20.098], [2.43, 9.435, 17.802], [5.86, 7.754, 21.851], [3.99, 3.751, 20.022], [2.357, 5.033, 21.657], [3.688, 6.491, 19.371], [3.679, 4.709, 16.201], [7.605, 2.179, 23.665], [7.607, 8.87, 22.132], [9.354, 2.508, 21.848], [2.126, 5.045, 19.585], [9.357, 7.754, 21.848], [0.606, 8.869, 22.134], [7.602, -0.263, 23.606], [0.513, 3.85, 20.08], [9.263, 5.17, 19.558], [0.549, 9.041, 19.947], [9.353, 1.033, 23.234], [5.856, 2.507, 21.851], [3.947, 7.849, 17.872], [5.859, 5.036, 21.659], [5.013, 4.526, 14.544], [4.173, 9.218, 19.868], [2.07, -0.078, 19.57], [6.393, 1.265, 19.032], [4.109, -0.266, 23.605], [2.359, 2.504, 21.846], [0.608, 2.177, 23.658], [9.362, 8.538, 18.817], [5.855, -0.216, 21.647], [4.108, 7.428, 23.663], [7.948, 3.593, 20.007], [2.358, 7.754, 21.848], [4.585, 2.939, 16.734], [5.859, 6.283, 23.245], [9.26, 5.594, 15.451], [2.153, 7.802, 13.356], [5.855, 1.03, 23.235], [0.593, 6.294, 19.227], [10.322, 2.572, 14.599], [0.599, -0.264, 23.605], [5.796, 6.006, 19.787], [7.723, 9.076, 20.018], [5.842, 2.523, 15.019], [4.0, 8.22, 14.064], [10.581, 8.613, 17.17], [0.724, 1.162, 19.188], [7.604, 4.987, 23.622], [9.356, 6.284, 23.244], [4.104, 2.176, 23.665], [4.108, 3.62, 22.139], [2.355, -0.219, 21.652], [4.3, 1.059, 14.904], [4.107, 4.986, 23.614], [5.926, 4.649, 18.34], [5.94, 7.615, 18.497], [5.393, 9.978, 13.403], [6.774, 7.134, 14.76], [7.121, 5.97, 16.673], [3.628, 0.497, 16.673], [9.109, 1.793, 19.293], [6.823, 0.87, 15.733], [8.553, 1.104, 12.355], [0.454, 6.142, 16.856], [1.886, -0.056, 15.712], [7.274, 3.692, 15.787], [3.334, 6.006, 13.003], [4.649, 6.387, 16.492], [7.388, 9.246, 12.717], [5.162, 6.486, 13.804], [4.987, 9.616, 17.259], [0.25, 0.531, 13.961], [9.641, 4.185, 17.754], [8.968, 1.691, 16.957], [3.552, 1.316, 18.501], [8.944, 7.616, 13.864]]}, "notes_on_the_results": {"known_limit": "Where our DFT code holds a lanthanide's 4f shell in the core, it uses pslibrary's PAW files with an added f projector. That projector was set by agreement with VASP, so a repeat in VASP isn't wholly independent. "}, "run_times": ["melt and quench of 2 cells with the learned potential PET-MAD, 64 runs (165 atoms): 2,199 to 6,314 s each on 4 vCPUs (AMD EPYC, Intel Xeon).", "r²SCAN relaxation in our DFT code, 126 runs (165 atoms): 157 to 1,215 s each on 16 vCPUs (AMD EPYC, Intel Xeon).", "HSE06 single point in our DFT code, 4 runs (165 atoms): 413 to 1,012 s each on 16 vCPUs (AMD EPYC, Intel Xeon)."]}